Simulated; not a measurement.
{"formula": "Ni3Cu", "space_group": "P-6m2", "property": "surface energy and work function", "of": {"face": "(1 0 -1 0)", "terminations": ["Ni, with 2 Ni at 0.71 Å beneath it as cut", "Cu, with 2 Ni at 0.71 Å beneath it as cut"]}, "method": {"name": "r²SCAN on a slab", "program": "dft", "known_error": "In our r²SCAN tests on four faces of Fe and Ni, work functions were 0.25 to 1.0 eV too low, and Fe's mean surface energy matched measurement; other magnets' are untested."}, "notes": ["The slab was started in the crystal's magnetic order, and no other was tried at the face.", "The surface stress is rough: in our test on one face of a metal, it went from 0.8 to 1.9 N/m with the mesh and the thickness.", "The moments are sizes, for each element's outermost atoms, however deep those lie. Each is within a sphere whose radius is about 0.4 of its atom's shortest bond, so a change in that bond at the face changes the value by that alone.", "The cut breaks 39.8 Ni–Ni (2.46 to 2.47 Å), 9.9 Cu–Cu (2.47 Å) and 9.9 Ni–Cu (2.52 Å) bonds per nm², for the two new faces together.", "The slab's two sides differ, so its energy and stress are their means, and any pair of numbers is in the order of the terminations.", "The slab is bare and stoichiometric. A learned potential (PET-OMat) chose its cut and starting positions, from which r²SCAN relaxed it, with its middle held. A reconstruction may have been missed, and no other thickness was tried.", "The remaining notes are on the crystal's structure and ground state.", "r²SCAN can give a metal moments that are too large, or that the real one lacks, and can choose the wrong order."], "caution": "The crystal's structure or ground state is in some doubt; see the notes after the results.", "values": {"mean_surface_energy_J_per_m2": 2.06, "work_function_eV": [4.69, 4.76], "mean_tensile_surface_stress_averaged_over_directions_N_per_m": 1.7, "outer_atoms_move_out_from_slab_middle_A": [{"Ni": -0.17}, {"Cu": -0.04}], "moment_within_spheres_of_topmost_atoms_μB": [{"Ni": 0.85}, {"Ni": 0.81}], "their_moment_within_spheres_in_the_crystal_μB": [{"Ni": 0.79}, {"Ni": 0.71}]}, "structure": {"cell": {"a": 2.47, "c": 8.147}, "sites": [["Ni", "1a", 0, 0, 0], ["Ni", "2h", "1/3", "2/3", 0.2455], ["Cu", "1f", "2/3", "1/3", 0.5]], "relaxed_in": "r²SCAN", "starting_structure": "a calculated one from the Alexandria database", "slab": {"atoms": 20, "thickness_A": 10.7, "surface_cell": {"a": 2.47, "b": 8.15, "gamma": 90.0}}}, "ground_state": {"method": "r²SCAN", "program": "dft", "energy_above_hull_meV_per_atom": 37, "magnetic_order": "ferromagnetic", "kind_of_order_is_decided_in_this_method": false}, "notes_on_the_results": {"notes": ["The remaining notes are on the crystal's structure and ground state.", "Another structure of this formula, one from Alexandria in space group R-3m, lies 11 meV per atom below the crystal.", "The magnetic order is undecided, since the lowest states are too close to rank with confidence."]}, "run_times": {"this_property": ["The learned potential PET-OMat, first guess at the structure, which DFT may not use (4 atoms): 10 s on 4 vCPUs (AMD EPYC).", "The learned potential PET-OMat, screening and relaxations of candidate slabs, 3 runs (at most 96 atoms): from 29 s (1 face) to 1.8 min (14 faces) on 16 vCPUs (AMD EPYC), summing to 2.8 min.", "r²SCAN relaxation in a fixed cell, 4 runs (spin-polarised, cell with vacuum, 4 steps): from 17 s (8 atoms, 225 k-points) to 4.1 min (40 atoms, 45 k-points) on 16 vCPUs (AMD EPYC), summing to 8.2 min.", "r²SCAN single point, 4 runs (spin-polarised): from 39 s (4 atoms, 3,872 k-points) to 5.3 min (4 atoms, 4,928 k-points) on 4 vCPUs (AMD EPYC), summing to 9.8 min.", "r²SCAN single point, 4 runs (spin-polarised): from 1.9 min (20 atoms, 154 k-points, cell with vacuum) to 7.8 min (40 atoms, 88 k-points, cell with vacuum) on 16 vCPUs (AMD EPYC), summing to 17 min.", "Together these used 8.1 vCPU-hours.", "These runs were for 4 cuts of its faces together."]}}